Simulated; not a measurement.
{"formula": "Sr2Ag12In5", "space_group": "R-3m", "property": "electric field gradients and quadrupole couplings", "method": {"name": "r²SCAN", "program": "dft", "known_error": "In our tests on 74 crystals, 83 quadrupole couplings of various elements lay typically 10% from the measured ones, and within 25% four times in five, though small ones can be far off."}, "notes": ["The gradients are for atoms at rest. Vzz is the tensor's principal value of largest size. A coupling is the size of eQVzz/h, for the isotope's tabulated quadrupole moment Q (Stone, IAEA, INDC(NDS)-0833, 2021). A site's number counts its element's sites in the structure's order.", "Spin–orbit coupling is left out, which can move the gradients at and beside In. In our tests it moved some heavy elements' by next to nothing, and Bi's in Bi₂Se₃ by over half."], "caution": "Some of these results are doubtful; see the notes after them.", "structure": {"cell": {"a": 9.892, "c": 14.38}, "sites": [["Sr", "6c", 0, 0, 0.3463], ["Ag", "18f", 0.3054, 0, 0], ["Ag", "18h", 0.1632, 0.8368, 0.4856], ["In", "6c", 0, 0, 0.0979], ["In", "9d", 0.5, 0, 0.5]], "relaxed_in": "r²SCAN", "starting_structure": "a calculated one from the Alexandria database"}, "values": {"sites": {"Sr": {"Vzz_1e21_V_per_m2": 1.68, "asymmetry": 0.0, "isotope": "87Sr", "quadrupole_coupling_size_MHz": 12.4, "highest_NQR_line_MHz": 2.06}, "Ag1": {"Vzz_1e21_V_per_m2": -5.77, "asymmetry": 0.17}, "Ag2": {"Vzz_1e21_V_per_m2": -4.98, "asymmetry": 0.73}, "In1": {"Vzz_1e21_V_per_m2": -10.4, "asymmetry": 0.0, "Vzz_axis": "along c (towards a neighbouring In)", "isotope": "115In", "quadrupole_coupling_size_MHz": 195, "highest_NQR_line_MHz": 32.5}, "In2": {"Vzz_1e21_V_per_m2": -5.94, "asymmetry": 0.82, "Vzz_axis": "at 34° to its shortest bond (to Ag)", "isotope": "115In", "quadrupole_coupling_size_MHz": 111, "highest_NQR_line_MHz": 17.4}}}, "ground_state": {"method": "r²SCAN", "program": "dft", "energy_above_hull_meV_per_atom": 41, "magnetic_order": "none"}, "notes_on_the_results": {"notes": ["By Löwdin's projections, In1's p orbital along the axis of Vzz holds 0.84 electrons, and the two across it 0.76 each on average; In2's p orbital along the axis of Vzz holds 1.01 electrons, and the two across it 0.86 each on average. These counts move charge from anions to cations, so they compare only between sites with like neighbours, and to about 0.03 electron. In our tests an imbalance of under 0.2 electron followed the gradient poorly.", "At Sr, Ag1 and Ag2, a coarser mesh of k-points may change the gradient by up to a quarter, or by 0.04 × 10²¹ V/m² where it is small.", "Where the asymmetry is near 1, Vzz's sign and axis say little."]}, "run_times": {"this_property": ["r²SCAN single point with electric field gradients, 2 runs (19 atoms): 17 s (256 k-points) and 39 s (9×9×9 k-mesh) on 16 vCPUs (Intel Xeon).", "r²SCAN single point (19 atoms, 256 k-points): 18 s on 16 vCPUs (AMD EPYC).", "Together these used 20 vCPU-minutes."]}}